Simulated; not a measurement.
{"formula": "W2OF8", "space_group": "P1", "property": "relaxed structure and formation energy", "method": {"name": "r²SCAN+U+rVV10 (U = 3 eV on W)", "program": "dft", "known_error": "On oxides and halides with a U in our tests, it missed measured formation enthalpies by 0.03 eV per atom and volumes by 2% on average; but in 131 F-rich crystals, r²SCAN+rVV10, mostly without a U, made every volume smaller than the measured one, by 6% on average. Its competing phases and elements may have used any of our builds. Put on one zero, their energies agreed within 0.13 meV per atom in nine of ten, but about one magnetic run in fifty ended in another state."}, "notes": ["DFT took every step of the relaxation. No distortion of lower symmetry was looked for, except any that an order of spins or orbitals brings, so the crystal may be unstable against one.", "The values with spin–orbit coupling rest on a further run, with no atom moved and the spins started along c. All the others leave it out.", "The hull is built from a list of measured and predicted phases of these elements, in the same method. Most of those were relaxed by a learned potential and then loosely by DFT, which in a few left the potential's cell as it was.", "The energies of the metals with a U, and of O₂, F₂ and Cl₂, each have a shift that is fitted to measured formation enthalpies.", "In our tests on fluorides of Cr and Co, the method favoured the metal's higher valence by about 0.2 eV per metal atom, which bears on the energy above the hull.", "A label such as W1 counts that element's sites, in the structure's order.", "The formation energy is relative to W's fitted energy, O₂'s fitted energy and F₂'s fitted energy.", "Its gap is called direct or indirect in the zone of the magnetic cell, which is twice as large as the crystal's primitive cell and folds its bands.", "The formation energy isn't corrected for spin–orbit coupling.", "The magnetic orders were compared without spin–orbit coupling, which is strong on W, and can change which is lowest.", "r²SCAN+U+rVV10 can choose the wrong magnetic order, or give one to a crystal that really has none.", "A U can give moments to a compound with one d electron that really has none, as it does the metal SrVO₃, and VO₂, whose ions really pair.", "With a U, an order of the d orbitals can distort a crystal far more than it really does."], "caution": "Some of these results are doubtful; see the notes after them.", "values": {"formation_energy_eV_per_atom": -2.639, "energy_above_hull_meV_per_atom": 36, "band_gap_eV": 1.79, "gap_is_direct": false, "least_direct_gap_eV": 1.94, "density_g_per_cm3": 6.12, "volume_Å3_per_atom": 13.21, "magnetic_order": "antiferromagnetic", "kind_of_order_is_decided_in_this_method": true, "net_moment_μB_per_formula_unit": 0.0, "band_gap_with_spin_orbit_eV": 1.79, "dimensions_of_bonding": 1, "is_polar": true, "nearest_neighbours_Å": {"W–F": 1.83, "W–O": 1.86}, "neighbours": {"W1 and W2": "5 F at 1.83 to 2.10 Å and 1 O at 1.86 Å [WF₅O octahedron, uneven bonds, angles 74 to 100°]", "O": "2 W at 1.86 Å (178° apart)", "F1 and F8": "2 W at 2.08 to 2.10 Å (106° apart)", "F2, F3, F4, F5, F6 and F7": "1 W at 1.83 to 1.87 Å"}, "shortest_distances_of_other_pairs_Å": {"W–W": 3.35}, "lowest_mixture_of_other_formulas": [{"formula": "WOF3", "space_group": "P2_12_12_1", "share_of_atoms": 0.455, "formation_energy_eV_per_atom": -2.602, "structure_is_from": "the Materials Project"}, {"formula": "WF6", "space_group": "Pnma", "share_of_atoms": 0.424, "formation_energy_eV_per_atom": -2.804, "structure_is_from": "the Materials Project"}, {"formula": "WF3", "space_group": "R-3c", "share_of_atoms": 0.121, "formation_energy_eV_per_atom": -2.501, "structure_is_from": "our own calculations"}], "energy_above_that_mixture_meV_per_atom": 36}, "structure": {"cell": {"a": 4.843, "b": 4.854, "c": 6.525, "alpha": 85.09, "beta": 75.59, "gamma": 78.18}, "sites": [["W", "1a", 0, 0, 0], ["W", "1a", 0.113, 0.2393, 0.4952], ["O", "1a", 0.0647, 0.1158, 0.246], ["F", "1a", 0.1458, 0.3239, 0.7977], ["F", "1a", 0.2619, 0.5498, 0.3574], ["F", "1a", 0.3735, 0.8125, 0.9046], ["F", "1a", 0.4723, 0.0183, 0.4853], ["F", "1a", 0.6403, 0.2225, 0.0102], ["F", "1a", 0.7435, 0.4374, 0.5867], ["F", "1a", 0.8294, 0.7021, 0.1372], ["F", "1a", 0.9657, 0.9174, 0.6973]], "relaxed_in": "r²SCAN+U+rVV10 (U = 3 eV on W)", "before_relaxation": {"source": "a calculated one from the Alexandria database", "space_group": "Cm", "cell": {"a": 6.368, "b": 9.202, "c": 6.58, "beta": 90.91}, "sites": [["W", "2a", 0, 0, 0], ["W", "2a", 0.2331, 0, 0.4708], ["O", "2a", 0.1118, 0, 0.7315], ["F", "2a", 0.2908, 0, 0.152], ["F", "2a", 0.5232, 0, 0.5027], ["F", "2a", 0.7162, 0, 0.9055], ["F", "2a", 0.9437, 0, 0.3178], ["F", "4b", 0.007, 0.203, 0.0336], ["F", "4b", 0.2176, 0.2095, 0.4626]]}}, "notes_on_the_results": {"notes": ["The crystal's relaxation began in space group Cm with 11 atoms in the primitive cell, and didn't keep that symmetry.", "Through its 1 O and 5 F, each W shares an edge with 1 W, and a corner with 1 W (W–O–W 178°).", "The strongest bonds, judged by their lengths, form chains, and the shortest contact between those is F–F at 2.77 Å.", "Another structure of this formula, one from the Materials Project in space group P2/c, lies 18 meV per atom above the crystal.", "Occupations of the d shells' natural orbitals, out of 1 for each spin, with U = 3 eV on W: W2, majority 0.95, 0.33, 0.30, 0.27, 0.25 and minority 0.32, 0.30, 0.29, 0.24, 0.23; W1, majority 0.95, 0.33, 0.30, 0.27, 0.25 and minority 0.32, 0.30, 0.29, 0.24, 0.22.", "The electrons with a U may settle in several states, and this is the lowest that a search found in this cell. The orbitals with a U have less symmetry than the starting structure, and the atoms were free to follow.", "A U works against bonds between atoms of Mo or W, and favours moments in their place. In our tests the U stretched the Mo–Mo pairs of four halides 0.6 to 0.7 Å beyond their measured lengths, which r²SCAN alone missed by 0.2 to 0.3. It stretched two other crystals' by 0.2, and left several as they were. In this crystal, atoms of Mo or W have moments, and their polyhedra share edges or faces. Not all such neighbours really bond. But if these do, their moments, their couplings and the gap may be false, and a form with shorter bonds may be more stable. An oxide may also seem much more stable than it is: of 36 with such moments, the U lowered the energy above the hull in 28, and by over 100 meV per atom in 11.", "The gap in r²SCAN+U+rVV10 may be too narrow, but a U on Mo or W can also open a gap in a crystal that is really a metal."]}, "run_times": {"relaxation_and_ground_state": ["The learned potential PET-MAD, first guess at the structure, which DFT may not use (11 atoms): 9 s on 4 vCPUs (Intel Xeon).", "r²SCAN+U+rVV10 single point, 17 runs (11 atoms): from 7 s (75 k-points, light settings) to 28 s (60 k-points, spin-polarised) on 4 vCPUs (AMD EPYC), summing to 4.8 min.", "r²SCAN+U+rVV10 single point, 104 runs (spin-polarised): from 6 s (11 atoms, 75 k-points, light settings) to 59 s (22 atoms, 96 k-points, light settings) on 16 vCPUs (AMD EPYC), summing to 26 min.", "r²SCAN+U+rVV10 search for the lowest filling of the orbitals, 7 runs (spin-polarised, light settings): from 87 s (11 atoms, 18 k-points) to 3.5 min (22 atoms, 12 k-points) on 4 vCPUs (AMD EPYC), summing to 18 min.", "r²SCAN+U+rVV10 single point (11 atoms, 60 k-points, spin-polarised): 4.1 min on 4 vCPUs (AMD EPYC).", "r²SCAN+U+rVV10 single point, 3 runs (spin-polarised, light settings): from 90 s (11 atoms, 192 k-points) to 3.1 min (22 atoms, 96 k-points) on 16 vCPUs (AMD EPYC), summing to 6.1 min.", "r²SCAN+U+rVV10 relaxation, 53 runs: from 7 s (11 atoms, 45 k-points, spin-polarised, 2 steps) to 3.4 min (22 atoms, 72 k-points, spin-polarised, 20 steps) on 16 vCPUs, summing to 44 min.", "r²SCAN+U+rVV10 relaxation, unconverged (22 atoms, 24 k-points, spin-polarised, 30 steps): 1.8 min on 16 vCPUs (AMD EPYC).", "r²SCAN+U+rVV10 single point with band energies, 4 runs (22 atoms, spin-polarised): from 18 s (24 k-points, bands at 14 k-points) to 87 s (144 k-points, bands at 145 k-points) on 16 vCPUs (AMD EPYC), summing to 3.5 min.", "r²SCAN+U+rVV10+SOC single point with band energies (22 atoms, 24 k-points, bands at 14 k-points): 3.2 min on 16 vCPUs (AMD EPYC).", "Together these used 24 vCPU-hours."]}}